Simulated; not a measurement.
{"formula": "Sr2Cu4GaGe3", "space_group": "P-4m2", "property": "plasma frequency and Fermi velocity", "method": {"name": "r²SCAN", "program": "The DFT code and BoltzTraP2 26.3.1", "known_error": "In our tests on 28 metals, its plasma frequencies missed the measured ones by 13% in the median and were mostly too high, most of all in the magnets Fe and FeSn, at 1.7 and 2.6 times the measured."}, "notes": ["BoltzTraP2 interpolated the bands from 276 irreducible k-points. The sums over the Fermi surface are at 300 K, without spin–orbit coupling. The plasma frequency is Drude's, unscreened. All electrons are taken to have one mean free path λ, which isn't calculated. Correlations that make electrons heavier are left out."], "structure": {"cell": {"a": 4.233, "c": 10.243}, "sites": [["Sr", "2g", 0, 0.5, 0.2449], ["Cu", "1a", 0, 0, 0], ["Cu", "1b", 0.5, 0.5, 0], ["Cu", "2g", 0, 0.5, 0.6308], ["Ga", "1c", 0.5, 0.5, 0.5], ["Ge", "1d", 0, 0, 0.5], ["Ge", "2g", 0, 0.5, 0.8749]], "relaxed_in": "r²SCAN", "starting_structure": "a calculated one from the Alexandria database"}, "values": {"plasma_frequency_eV": 5.4, "rms_fermi_velocity_1e5_m_per_s": 7.18, "resistivity_times_mean_free_path_1e-16_ohm_m2": 12.5, "lowest_plasma_frequency_eV": 4.57, "highest_plasma_frequency_eV": 5.77, "resistivity_times_mean_free_path_along_best_axis_1e-16_ohm_m2": 10.9, "resistivity_times_mean_free_path_along_worst_axis_1e-16_ohm_m2": 17.9}, "ground_state": {"method": "r²SCAN", "program": "dft", "energy_above_hull_meV_per_atom": 45, "magnetic_order": "none"}, "notes_on_the_results": {"notes": ["The plasma frequency is 5.77 eV in the ab plane and 4.57 along c, with a root mean square of 5.40. On their own k-mesh, these sums have 0.40 states per eV and atom at the Fermi level.", "The resistivity times λ is 10.9 × 10⁻¹⁶ Ω m² in the ab plane and 17.9 along c, with a harmonic mean of 12.5."]}, "run_times": {"this_property": ["r²SCAN single point with band energies (10 atoms, 256 k-points, bands at 50 k-points): 34 s on 4 vCPUs (AMD EPYC).", "r²SCAN single point with band energies, 4 runs (10 atoms, 256 k-points): from 18 s (bands at 126 k-points) to 33 s (bands at 320 k-points) on 16 vCPUs (AMD EPYC), summing to 1.7 min.", "BoltzTraP2, band interpolation and Boltzmann transport, 3 runs (10 atoms, 6 bands): from 6 s (126 irreducible k-points) to 10 s (276 irreducible k-points) on 4 vCPUs (AMD EPYC), summing to 23 s.", "Together these used 32 vCPU-minutes."]}}